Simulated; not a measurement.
{"step": "CH3C(CH2)(CH3)NH2* → CH3C(CH2)2NH2* + H*", "face": "Pt(111)", "about": "Part of a network of reactions for the thermal atomic layer deposition of Pt on itself. The slab was cut from the crystal at rev-vdW-DF2's lattice (a = 3.954 Å), and is 6.8 Å thick, with its lowest 50% of atoms held. In rev-vdW-DF2's tests of this slab with Cl, CO and an adatom, a finer k-mesh than the energies' moved an energy of adsorption by up to 0.02 eV (1.5%), a wider cell (where the site was the same) by 0.03 eV (1.7%), and more held layers by 0.04 eV (2.7%), where the percentages are of those energies' mean size.", "method": "Plane-wave PAW DFT in our DFT code. rev-vdW-DF2 made the structures and vibrations, from starts that learned potentials proposed, and r²SCAN+rVV10, optB88-vdW and RPBE are single points on those structures. optB88-vdW is close kin to rev-vdW-DF2, so their agreement shows little, and RPBE has no dispersion, so it binds large fragments too weakly. A star marks what is adsorbed. Each fragment is alone in its cell on a clean face, where a film that grows is crowded and rough. Energies are electronic, with no zero-point energy unless they say so. The slab is Pt76, with its lowest 38 atoms held, in a cell of 1.29 nm² by 25 Å, with a dipole correction. Its k-mesh is 2×2 shifted for structures and 3×3 shifted for energies, which are extrapolated from a Gaussian smearing of 0.2 eV. Each energy had a search for lower electronic states. rev-vdW-DF2's also tested for a magnet, and the other methods have spin only where it found one. Wavenumbers are with the slab held still, so by the reduced mass the stretch of a bond to one of its atoms is too low, by up to about half where that atom is much the lighter. Reactants and products are each at their lowest found, and apart, from runs that aren't among those timed here. Atoms count as bonded within 1.22 times the sum of their covalent radii plus 0.1 Å, and hollows of different stacking aren't told apart.", "search": "The learned potential PET-MAD began 18 scans and 40 guesses with the bonds half made, and refined the lowest, which it also tried at 24 other places. Another learned potential climbed from 32 copies of the lowest tops. DFT tried 1 of the lowest paths, and a lower one may exist. Moves between sites and conformers are taken to be faster than the step. One calculator jumped between all these structures, which is the likely cause of any warning on its trajectory's energy.", "known_errors": ["Against 15 barriers of small molecules on Ru, Rh, Ir and NiAl, derived from measurements (three are those of functionals that match molecular beams, one of them RPBE), the mean absolute error was 0.41 eV (46% of the mean size) in rev-vdW-DF2, 0.50 (55%) in r²SCAN+rVV10, 0.35 (39%) in optB88-vdW and 0.16 (18%) in RPBE. On average rev-vdW-DF2 put the 7 from the gas 0.56 eV (77%) too low, the 5 splittings on the surface 0.29 eV (31%) too low and the 3 recombinations 0.28 eV (22%) too high. In rev-vdW-DF2, 29 differences between them of over 0.2 eV (0.87 on average) were 58% off, and 86% had the right sign. So rev-vdW-DF2 missed our pass mark (0.2 eV and 25%, with differences under 50% off and 85% right in sign). RPBE met it. Trends between faces are barely tested. No measured case had a halogen, a precursor or a large ligand, or was on Mo or a silicide.", "A random 162 steps were searched again on PET-MAD alone, about three times as hard and from another seed. In rev-vdW-DF2 its top was over 0.1 eV lower (about 14% of a typical barrier) in 24, and that much higher in 11. Only 10 of the lower ones were converged saddles that lead to the products, and those were at most 0.5 eV lower.", "As a test of the program alone, VASP made r²SCAN+rVV10 single points on the same structures for 1099 steps of smaller fragments without spin. Its barriers differed from our DFT code's by a mean 0.004 eV (0.6% of their mean size), and by at most 0.03."], "outcome": "The top is a saddle that was converged on DFT's forces, with a negative curvature along its mode. DFT relaxations from its two sides gave the structures before and after it. Those could stop at 0.05 eV/Å, so either may be a shelf and no true minimum.", "top_above_the_reactants_eV": {"rev-vdW-DF2": 0.68, "r²SCAN+rVV10": 0.61, "optB88-vdW": 0.81, "RPBE": 0.93, "range": "0.32 eV, 42% of their mean size (0.20 eV without RPBE)"}, "reaction_energy_eV": {"rev-vdW-DF2": -0.3, "r²SCAN+rVV10": -0.47, "optB88-vdW": -0.19, "RPBE": -0.05, "range": "0.42 eV, 166% of their mean size (0.28 eV without RPBE)", "signs": "agree"}, "rates": {"about": "By transition-state theory, at kT/h over the highest in free energy of the top and the two sides, with no tunnelling, diffusion or count of equivalent paths. Where two fragments meet, a constant is per site, and is to be multiplied by both coverages. The adsorbate's atoms vibrate harmonically on a rigid slab, with imaginary modes and those under 50 cm⁻¹ raised to that, which understates the entropy of what is loosely bound.", "°C": [200, 300, 400], "forward": {"rev-vdW-DF2_zero_point_change_to_the_top_eV": -0.13, "rev-vdW-DF2_prefactor_over_the_top_at_300_°C_per_s": "1.7e+12", "log10_rate_constant_per_s": {"rev-vdW-DF2": [6.4, 7.4, 8.2], "r²SCAN+rVV10": [7.1, 8.1, 8.7], "optB88-vdW": [5.0, 6.3, 7.2], "RPBE": [3.7, 5.3, 6.3], "range": [3.4, 2.8, 2.4], "range_without_RPBE": [2.1, 1.8, 1.5]}}, "backward": {"rev-vdW-DF2_zero_point_change_to_the_top_eV": 0.01, "rev-vdW-DF2_prefactor_over_the_top_at_300_°C_per_s": "9.9e+12", "log10_rate_constant_per_s": {"rev-vdW-DF2": [2.4, 4.3, 5.6], "r²SCAN+rVV10": [1.5, 3.5, 4.9], "optB88-vdW": [2.3, 4.2, 5.5], "RPBE": [2.5, 4.4, 5.7], "range": [1.0, 0.9, 0.8], "range_without_RPBE": [0.9, 0.8, 0.7]}}}, "in_rev-vdW-DF2": {"apart": {"CH3C(CH2)(CH3)NH2*": "C to 1 Pt; N to 1 Pt", "CH3C(CH2)2NH2*": "C to 1 Pt (×2); N to 1 Pt", "H*": "H to 3 Pt"}, "along_the_path": {"before": {"eV_against_the_top_on_the_structures_mesh": -0.69, "parting_C9–H12_Å": 1.11, "bonded": "C to 1 Pt; N to 1 Pt"}, "top": {"eV_against_the_top_on_the_structures_mesh": 0.0, "parting_C9–H12_Å": 1.45, "bonded": "C to 1 Pt (×2); H to 1 Pt; N to 1 Pt"}, "after": {"eV_against_the_top_on_the_structures_mesh": -0.94, "parting_C9–H12_Å": 3.63, "bonded": "C to 1 Pt (×2); H to 3 Pt; N to 1 Pt"}}, "at_the_top": {"bonds_to_the_slab_Å": {"C1–Pt(s)": [2.07], "C9–Pt(s)": [2.26], "H12–Pt(s)": [1.66], "N13–Pt(s)": [2.11]}, "own_bonds_Å": {"C1–C4": 1.53, "C4–C5": 1.54, "C4–C9": 1.53, "C4–N13": 1.51}, "bader_charge_e": 0.29, "bader_charges_e": {"C1": -0.07, "C4": 0.32, "C5": 0.01, "C9": -0.12, "N13": -0.9}, "work_function_eV": {"clean": 5.95, "with_it": 4.52}, "d_band_centre_of_the_bonded_atoms_when_clean_eV": -2.18, "largest_move_of_a_slab_atom_Å": 0.15, "wavenumbers_cm-1": "893i 111 115 119 223 228 252 319 380 382 471 542 588 640 668 732 749 777 897 925 1000 1016 1034 1068 1106 1121 1179 1224 1292 1356 1380 1405 1435 1445 1562 1777 2931 2936 2945 2985 2995 3002 3022 3306 3376", "structure_Å": "C1 0.00 0.00 2.20; H2 -0.65 0.79 2.60; H3 -0.39 -0.97 2.54; C4 1.43 0.21 2.71; C5 1.45 0.07 4.25; H6 1.09 -0.93 4.55; H7 0.79 0.82 4.70; H8 2.46 0.22 4.65; C9 1.99 1.57 2.33; H10 3.08 1.66 2.49; H11 1.53 2.35 2.97; H12 1.16 2.23 1.34; N13 2.31 -0.88 2.16; H14 1.96 -1.79 2.47; H15 3.27 -0.78 2.51; Pt(s) -0.19 0.06 0.13; Pt(s) 2.17 1.81 0.09; Pt(s) 2.46 -1.03 0.05"}}, "run_times": ["a search for a fragment's poses with the learned potential PET-MAD (91 atoms): 665 s on 16 vCPUs (Intel Xeon).", "a search for a step's saddles with the learned potential PET-MAD (91 atoms): 1,305 s on 16 vCPUs (Intel Xeon).", "rev-vdW-DF2 search for a saddle and its ends in our DFT code, with the learned potential PET-MAD choosing the steps (91 atoms): 1,106 s on 16 vCPUs (AMD EPYC).", "rev-vdW-DF2 relaxation of a slab in our DFT code (76 atoms): 85 s on 16 vCPUs (Intel Xeon).", "rev-vdW-DF2 single point on a slab in our DFT code, with a search for lower electronic states, 3 runs (76 to 91 atoms): 26 to 738 s each on 16 vCPUs (AMD EPYC, Intel Xeon).", "r²SCAN+rVV10 single point on a slab in our DFT code, with a search for lower electronic states, 2 runs (76 to 91 atoms): 201 to 557 s each on 16 vCPUs (AMD EPYC, Intel Xeon).", "optB88-vdW single point on a slab in our DFT code, with a search for lower electronic states, 2 runs (76 to 91 atoms): 102 to 106 s each on 16 vCPUs (AMD EPYC).", "RPBE single point on a slab in our DFT code, with a search for lower electronic states, 2 runs (76 to 91 atoms): 64 to 88 s each on 16 vCPUs (Intel Xeon).", "searches for saddles and their ends with a learned potential, and not DFT (91 atoms): 11 s on one shared H100.", "rev-vdW-DF2 force constants of an adsorbate by finite differences in our DFT code, 3 runs (91 atoms): 705 to 959 s each on 16 vCPUs (AMD EPYC)."]}